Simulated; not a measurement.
{"formula": "TiRu7O16", "space_group": "Immm", "property": "vacancy", "of": {"defect": "Ru vacancy", "site": ["Ru", "4j", 0.5, 0, 0.3744], "charge": 0}, "method": {"name": "r²SCAN supercell, relaxed in a fixed cell", "program": "dft", "known_error": "In 25 pure metals the vacancy's energy was 0.3 eV from the measured one on average and up to 1.1 eV off; no alloy or metallic compound was checked, and of magnetic compounds only two oxides, whose O vacancies were 0.3 and 0.9 eV too high."}, "notes": ["Those differ slightly, which adds to the error of any difference between the runs, and can by itself fail a check.", "It is in a ferrimagnetic supercell of 96 atoms that repeats every 9.1 Å.", "In the compound the chemical potential of Ru is at most its element's, and wherever it is lower, the vacancy costs less by as much.", "An element's sites are numbered in the order in which the structure lists them.", "The remaining notes are on the crystal's structure and ground state.", "Without a U, r²SCAN can turn an insulating oxide or halide with moments into a metal.", "r²SCAN can give a metal moments that are too large, or that the real one lacks, and can choose the wrong order."], "caution": "The crystal's structure or ground state is in some doubt; see the notes after the results.", "structure": {"cell": {"a": 6.401, "b": 6.406, "c": 12.325}, "sites": [["Ti", "2a", 0, 0, 0], ["Ru", "2c", 0.5, 0.5, 0], ["Ru", "4i", 0, 0, 0.2483], ["Ru", "4j", 0.5, 0, 0.126], ["Ru", "4j", 0.5, 0, 0.3744], ["O", "4e", 0.3061, 0, 0], ["O", "4f", 0.1958, 0.5, 0], ["O", "8l", 0, 0.1962, 0.374], ["O", "8l", 0, 0.1973, 0.1222], ["O", "8m", 0.3018, 0, 0.2499]], "relaxed_in": "r²SCAN", "starting_structure": "an ordered model of a disordered alloy, made by putting other elements into a structure from the Materials Project or the Crystallography Open Database and relaxing it with the learned potential PET-OMat"}, "values": {"formation_energy_with_its_atom_put_in_its_element_eV": 3.27, "the_same_with_no_atom_moved_eV": 5.9, "element_as": "hcp Ru (space group P6_3/mmc)", "change_of_net_moment_muB": -1.4}, "ground_state": {"method": "r²SCAN", "program": "dft", "energy_above_hull_meV_per_atom": 22, "magnetic_order": "ferrimagnetic"}, "notes_on_the_results": {"notes": ["Of the sites that DFT relaxed, the cheapest is Ru4.", "Relaxing moves the nearest atoms: 6 O by 0.08 to 0.22 Å outwards.", "A learned potential (PET-OMat) gave DFT its first guesses, and found no other low minimum by pushing the atoms around this vacancy. Also relaxed: Ru1, 0.30 eV higher (its largest move is O's 0.22 Å); Ru3, 0.40 eV higher (its largest move is O's 0.22 Å); Ru2, 0.57 eV higher (its largest move is O's 0.25 Å). That comparison is only on the relaxation's coarser k-points.", "The remaining notes are on the crystal's structure and ground state.", "The ground state leaves out spin–orbit coupling, which is strong on Ru, and can change or remove the moments, and with them the order and any gap."]}, "run_times": {"this_property": ["The learned potential PET-OMat, relaxations of a supercell with a vacancy (95 atoms, 4 defect positions): 3.0 min on 16 vCPUs (AMD EPYC).", "r²SCAN relaxation in a fixed cell, 5 runs (3×3×3 k-mesh, spin-polarised): from 95 s (95 atoms, 5 steps) to 7.4 min (95 atoms, 10 steps) on 16 vCPUs (AMD EPYC), summing to 22 min.", "r²SCAN single point, 6 runs (spin-polarised): from 15 s (24 atoms, 108 k-points) to 2.5 min (95 atoms, 3×3×3 k-mesh) on 16 vCPUs (AMD EPYC), summing to 9.6 min.", "r²SCAN single point (95 atoms, 150 k-points, spin-polarised): 93 min on 16 vCPUs (AMD EPYC).", "Together these used 34 vCPU-hours.", "Its runs, timed or not, include those on the perfect crystal, but not any shared ones behind its element's energy."]}}